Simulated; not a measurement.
{"series": "added Cl (1/2 for each (1×1) cell), on bare (111) faces of the class: group IV", "what_changes": "the material, and with it the slab's cell and thickness", "about": "These values are gathered from the members' own records, and the series may have further members that aren't given here. A pair of members is compared in the methods that have both. The methods disagree on it if two put it in opposite orders, each by more than any stated margin, and it's otherwise too close to tell if one is within that margin. Signs are counted likewise. A percentage is null where the mean size is within the margin. Agreement between methods doesn't show that they're right.", "quantities": [{"quantity": "the mean energy of 1/2 Cl₂(g) → Cl(surface), in eV", "methods_and_checks": ["r²SCAN+rVV10, on the lowest structures that a search on learned potentials and DFT's relaxations found. A mean or a change counts from the starting surface. RPBE, rev-vdW-DF2 and HSE06 are single points on the r²SCAN+rVV10 structures and lattice, and of those only rev-vdW-DF2 has dispersion. The cell keeps the untreated lattice, so a modified layer can be strained. Energies have no zero-point, thermal or spin–orbit terms, and none is a barrier. Against measurements, r²SCAN+rVV10 overbound atoms on metals by a mean 12% of their bonds (28% for halogens), where RPBE erred by 5%, and its shifts of levels were off by 38%. Both missed our marks. No binding energy was checked on a semiconductor."], "members": [{"member": "bare Ge(111), with adatoms and rest atoms (2×2), at 3.6 per nm²", "note": "Back bonds broken in the cell: 7. Added atoms that lie beneath a neighbour: 0. Atoms other than H, N, O, S and halogens that lie over 1.2 Å from the starting places that they best match: 2 Ge (up to 5.0 Å). New bonds among the surface's own atoms: 3 Ge–Ge.", "r²SCAN+rVV10": -2.21, "RPBE": -1.72, "rev-vdW-DF2": -1.97, "HSE06": -2.04}, {"member": "bare Si(111), with adatoms and rest atoms (2×2), at 3.9 per nm²", "note": "Back bonds broken in the cell: 6. Added atoms that lie beneath a neighbour: 0. Atoms other than H, N, O, S and halogens that lie over 1.2 Å from the starting places that they best match: 2 Si (up to 3.8 Å). New bonds among the surface's own atoms: 4 Si–Si.", "r²SCAN+rVV10": -2.85, "RPBE": -2.44, "rev-vdW-DF2": -2.62, "HSE06": -2.76}], "agreement": {"margin": 0.03, "all methods": {"on_each_member's_sign": {"agree": 2, "disagree": 0}, "on_each_pair's_order": {"agree": 1, "disagree": 0}}, "RPBE against r²SCAN+rVV10": {"on_each_member's_sign": {"agree": 2, "disagree": 0}, "on_each_pair's_order": {"agree": 1, "disagree": 0}, "mean_difference": 0.45, "mean_absolute_difference_as_percent_of_the_mean_size": 17.8, "mean_absolute_difference_in_changes_between_members_as_percent_of_their_mean_size": 12.5}, "rev-vdW-DF2 against r²SCAN+rVV10": {"on_each_member's_sign": {"agree": 2, "disagree": 0}, "on_each_pair's_order": {"agree": 1, "disagree": 0}, "mean_difference": 0.235, "mean_absolute_difference_as_percent_of_the_mean_size": 9.3, "mean_absolute_difference_in_changes_between_members_as_percent_of_their_mean_size": 1.6}, "HSE06 against r²SCAN+rVV10": {"on_each_member's_sign": {"agree": 2, "disagree": 0}, "on_each_pair's_order": {"agree": 1, "disagree": 0}, "mean_difference": 0.13, "mean_absolute_difference_as_percent_of_the_mean_size": 5.1, "mean_absolute_difference_in_changes_between_members_as_percent_of_their_mean_size": 12.5}}}, {"quantity": "the rise of the vacuum level over the slab's inside, in eV", "methods_and_checks": ["r²SCAN+rVV10, on the lowest structures that a search on learned potentials and DFT's relaxations found. A mean or a change counts from the starting surface. RPBE, rev-vdW-DF2 and HSE06 are single points on the r²SCAN+rVV10 structures and lattice, and of those only rev-vdW-DF2 has dispersion. The cell keeps the untreated lattice, so a modified layer can be strained. Energies have no zero-point, thermal or spin–orbit terms, and none is a barrier. Against measurements, r²SCAN+rVV10 overbound atoms on metals by a mean 12% of their bonds (28% for halogens), where RPBE erred by 5%, and its shifts of levels were off by 38%. Both missed our marks. No binding energy was checked on a semiconductor. A rebuilt layer's shift of levels depends on the structure that its search ended in, which all the methods share. In 76 such layers a second search moved it by a mean 22% (0.24 eV) in r²SCAN+rVV10, and by up to 2 eV, with a change of sign. It moved 78 plain overlayers' shifts by a mean 4%, and seven of those by 0.05 to 0.5 eV."], "members": [{"member": "bare Ge(111), with adatoms and rest atoms (2×2), at 3.6 per nm²", "RPBE": 0.7, "rev-vdW-DF2": 0.69, "HSE06": 0.74}, {"member": "bare Si(111), with adatoms and rest atoms (2×2), at 3.9 per nm²", "r²SCAN+rVV10": 0.46, "RPBE": 0.49, "rev-vdW-DF2": 0.5, "HSE06": 0.58}]}]}